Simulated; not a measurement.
{"formula": "Zr2CuP", "space_group": "P2_1/m", "property": "relaxed structure and formation energy", "method": {"name": "r²SCAN", "program": "dft", "known_error": "On compounds other than oxides and halides in our tests, it missed measured formation enthalpies by 0.06 eV per atom and volumes by 1.6% on average. Its competing phases and elements may have used any of our builds. Put on one zero, their energies agreed within 0.13 meV per atom in nine of ten, but about one magnetic run in fifty ended in another state."}, "notes": ["A learned potential took the relaxation's first steps, and DFT finished it. No distortion of lower symmetry was looked for, except any that an order of spins or orbitals brings, so the crystal may be unstable against one.", "The hull is built from a list of measured and predicted phases of these elements, in the same method. Most of those were relaxed by a learned potential and then loosely by DFT, which in a few left the potential's cell as it was.", "In our tests the cohesive energies of 22 transition metals missed by 0.4 eV per atom on average, and a compound carries its elements' errors in proportion.", "The states at the Fermi level are averaged over about 0.1 eV.", "A label such as Zr1 counts that element's sites, in the structure's order.", "The formation energy is relative to ω-Zr (lower in r²SCAN than its usual form), fcc Cu and black P (measured enthalpies usually start from red P or else from white P, which lies higher).", "Our list of phases has no other structure of this formula, so none was compared."], "values": {"formation_energy_eV_per_atom": -0.942, "energy_above_hull_meV_per_atom": 0, "cohesive_energy_eV_per_atom": 5.61, "band_gap_eV": 0.0, "states_at_fermi_level_per_eV_per_atom": 0.65, "unenhanced_sommerfeld_coefficient_mJ_per_K2_per_mol_of_atoms": 1.52, "density_g_per_cm3": 6.73, "volume_Å3_per_atom": 17.08, "magnetic_order": "none", "dimensions_of_bonding": 3, "is_polar": false, "nearest_neighbours_Å": {"Cu–P": 2.34, "Zr–P": 2.7}, "neighbours": {"Zr1": "3 P (2 at 2.72 and 1 at 2.90 Å), 4 Cu (2 at 2.74, 1 at 2.79 and 1 at 2.85 Å) and 10 Zr at 3.35 to 3.82 Å", "Zr2": "4 P (2 at 2.70, 1 at 2.75 and 1 at 2.89 Å), 3 Cu (2 at 2.74 and 1 at 2.88 Å) and 10 Zr at 3.29 to 3.82 Å", "Cu": "2 P at 2.34 Å (103° apart) and 7 Zr at 2.74 to 2.88 Å", "P": "2 Cu at 2.34 Å (103° apart) and 7 Zr at 2.70 to 2.90 Å"}, "shortest_distances_of_other_pairs_Å": {"Cu–Cu": 3.66}, "lowest_mixture_of_other_formulas": [{"formula": "Zr3P2", "space_group": "Pnma", "share_of_atoms": 0.395, "formation_energy_eV_per_atom": -1.387, "structure_is_by_analogy": true}, {"formula": "Zr9Cu2P4", "space_group": "P4/mbm", "share_of_atoms": 0.345, "formation_energy_eV_per_atom": -1.009, "structure_is_by_analogy": true}, {"formula": "Zr14Cu51", "space_group": "P-6", "share_of_atoms": 0.26, "formation_energy_eV_per_atom": -0.176, "structure_is_from": "the Materials Project"}], "energy_above_that_mixture_meV_per_atom": 0}, "structure": {"cell": {"a": 5.281, "b": 3.655, "c": 7.547, "beta": 110.32}, "sites": [["Zr", "2e", 0.2149, 0.25, 0.4258], ["Zr", "2e", 0.7244, 0.25, 0.9291], ["Cu", "2e", 0.639, 0.25, 0.2858], ["P", "2e", 0.1405, 0.25, 0.7892]], "relaxed_in": "r²SCAN", "before_relaxation": {"source": "a calculated one, made by putting other elements into a structure from the Materials Project or the Crystallography Open Database and relaxing it with the learned potential PET-OMat", "space_group": "P2_1/m", "cell": {"a": 5.289, "b": 3.672, "c": 7.521, "beta": 110.49}, "sites": [["Zr", "2e", 0.2132, 0.25, 0.4241], ["Zr", "2e", 0.7278, 0.25, 0.9292], ["Cu", "2e", 0.6378, 0.25, 0.2876], ["P", "2e", 0.1439, 0.25, 0.7892]]}}, "notes_on_the_results": {"notes": ["Through its 3 P, Zr1 shares edges with 3 Zr, and corners with 12 Zr (Zr–P–Zr 76 to 150°). Through its 4 P, Zr2 shares edges with 5 Zr, and corners with 14 Zr (Zr–P–Zr 76 to 150°). That count leaves out Cu.", "The relaxed crystal is itself among the listed phases, one from Alexandria.", "No lower state came from starting with parallel or opposed spins."]}, "run_times": {"relaxation_and_ground_state": ["The learned potential PET-MAD, first guess at the structure, which DFT may not use (8 atoms): 18 s on 4 vCPUs (Intel Xeon).", "r²SCAN single point, 10 runs (8 atoms): from 11 s (240 k-points, light settings) to 43 s (240 k-points, spin-polarised, light settings) on 4 vCPUs (Intel Xeon), summing to 4.2 min.", "r²SCAN single point, 3 runs: from 12 s (8 atoms, 630 k-points) to 22 s (16 atoms, 120 k-points, spin-polarised, light settings) on 16 vCPUs (Intel Xeon), summing to 48 s.", "r²SCAN relaxation (8 atoms, 270 k-points, 5 steps): 10 s on 16 vCPUs (Intel Xeon).", "r²SCAN single point with band energies (8 atoms, 324 k-points, bands at 454 k-points): 13 s on 16 vCPUs (Intel Xeon).", "Together these used 37 vCPU-minutes."]}}